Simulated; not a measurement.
{"formula": "ZrSnSe3S", "space_group": "Pmn2_1", "property": "electric field gradients and quadrupole couplings", "method": {"name": "r²SCAN+rVV10", "program": "dft", "known_error": "In our tests on 74 crystals, 83 quadrupole couplings of various elements lay typically 10% from the measured ones, and within 25% four times in five, though small ones can be far off."}, "notes": ["The gradients are for atoms at rest. Vzz is the tensor's principal value of largest size. A coupling is the size of eQVzz/h, for the isotope's tabulated quadrupole moment Q (Stone, IAEA, INDC(NDS)-0833, 2021). A site's number counts its element's sites in the structure's order.", "Spin–orbit coupling is left out, which can move the gradients at and beside Sn. In our tests it moved some heavy elements' by next to nothing, and Bi's in Bi₂Se₃ by over half."], "caution": "The crystal's structure or ground state is in some doubt; see the notes after the results.", "structure": {"cell": {"a": 3.757, "b": 6.654, "c": 12.349}, "sites": [["Zr", "2a", 0, 0.0731, 0], ["Sn", "2a", 0, 0.4392, 0.4728], ["Se", "2a", 0, 0.4261, 0.1111], ["Se", "2a", 0, 0.7475, 0.8572], ["Se", "2a", 0, 0.7767, 0.3587], ["S", "2a", 0, 0.0866, 0.6029]], "relaxed_in": "r²SCAN+rVV10", "starting_structure": "a calculated one from the Open Quantum Materials Database"}, "values": {"sites": {"Zr": {"Vzz_1e21_V_per_m2": 5.56, "asymmetry": 0.09, "isotope": "91Zr", "quadrupole_coupling_size_MHz": 23.6, "highest_NQR_line_MHz": 7.08}, "Sn": {"Vzz_1e21_V_per_m2": 6.66, "asymmetry": 0.02}, "Se1": {"Vzz_1e21_V_per_m2": -19.9, "asymmetry": 0.45}, "Se2": {"Vzz_1e21_V_per_m2": -20.7, "asymmetry": 0.43}, "Se3": {"Vzz_1e21_V_per_m2": 19.3, "asymmetry": 0.25}, "S": {"Vzz_1e21_V_per_m2": 5.42, "asymmetry": 0.17, "Vzz_axis": "at 85° to its shortest bond (to Zr)", "isotope": "33S", "quadrupole_coupling_size_MHz": 9.09, "highest_NQR_line_MHz": 4.57}}}, "ground_state": {"method": "r²SCAN+rVV10", "program": "dft", "energy_above_hull_meV_per_atom": 74, "magnetic_order": "none"}, "notes_on_the_results": {"notes": ["By Löwdin's projections, S's p orbital along the axis of Vzz holds 1.49 electrons, and the two across it 1.58 each on average. These counts move charge from anions to cations, so they compare only between sites with like neighbours, and to about 0.03 electron. In our tests an imbalance of under 0.2 electron followed the gradient poorly.", "The remaining notes are on the crystal's structure and ground state.", "In r²SCAN+rVV10, a gap as narrow as this crystal's is often half the real one, or less.", "Spin–orbit coupling takes the ground state's density of states at the Fermi level from 0.00 to 0.04 per eV per atom."]}, "run_times": {"this_property": ["r²SCAN+rVV10 single point with electric field gradients, 2 runs (12 atoms): 17 s (300 k-points) and 30 s (616 k-points) on 16 vCPUs (AMD EPYC).", "r²SCAN+rVV10 single point (12 atoms, 300 k-points): 26 s on 16 vCPUs (AMD EPYC).", "Together these used 19 vCPU-minutes."]}}